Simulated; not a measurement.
{"subject": "Diffusion of Re along the Σ3 (111)[1-10] symmetric tilt boundary of Cu (fcc)", "series": ["Solutes and the host's own atoms diffusing along the Σ3 (111)[1-10] symmetric tilt boundary of Cu (fcc), in which the moving element changes", "Diffusion of Re along grain boundaries of Cu (fcc), in which the boundary changes", "Diffusion of Re along the Σ3 (111)[1-10] symmetric tilt boundary of metals, in which the host changes"], "method": "Plane-wave PAW r²SCAN, at a cutoff of 450 eV, with no spin–orbit coupling, zero-point energy, tunnelling or entropy. The periodic cell has 144 sites and one defect, 8.8 Å from its images. Its size is fixed, as are the atoms at its second boundary, 12.4 Å away. The perfect crystal's cell has 108 sites, and meshes that are about as dense. A learned potential proposed the defect's forms and the hops between them, some of several atoms at once, within about 4.5 Å of the boundary. An optimiser of ours then relaxed on r²SCAN's forces the forms that might be lowest, and the forms and saddles of the lowest routes, aiming at 0.03 eV/Å, on 6 k-points and with a Gaussian smearing of 0.25 eV. It passed by those of the host's hops that the potential, corrected by the case's DFT results, put about 0.3 eV or more under their route's top. Hops in which atoms pass from site to site in a ring round the cell were left out. Each relaxed hop was traced from end to end, in steps that move no atom by more than about 1 Å, so a short one may have no points but its ends and its top. No frequencies were calculated. Each energy is a single point on 35 k-points, with a search for lower electronic states, extrapolated from a smearing of 0.15 eV. There the program solves a few k-points and interpolates to the rest, and the search's trials take a coarser mesh. The other methods are such single points on r²SCAN's deciding structures, on 35 k-points, scaled to their own volume of Cu: PBEsol (360 eV, lengths × 0.9964) and RPBE (360 eV, lengths × 1.0269). Lengths, charges and moments are r²SCAN's. A route is a chain of hops that carries Re on without end, at least partly along the named direction, and its migration barrier is its highest point over that defect's lowest form. A guest and its vacancy or extra atom travel together, within about half the cell's width, so routes on which they part are left out. Each activation energy counts from the lowest state in its own cell, so where the boundary binds the mover it can have a higher one than the crystal and still carry more. An activation energy adds the cost of forming that defect from the lowest state of Re in the same cell, with the host's atoms taken from or given to the perfect crystal.", "known_errors": "In random cases without a gap, a second search, twice as hard and on another potential, changed the easiest direction's value by 0.03 eV on average (2% of the mean value), and by over 0.1 eV in 4 of 32, and the other direction's by 0.02 eV on average (1% of the mean value), and by over 0.1 eV in 3 of 32. In tests, mostly of metals' grain boundaries, a new search in a cell of about twice the area changed the easiest direction's value by 0.15 eV on average (8% of the mean value), and by over 0.1 eV in 7 of 12, and the other direction's by 0.13 eV on average (6% of the mean value), and by over 0.1 eV in 3 of 11. One ordered boundary or interface at 0 K isn't a real one, which is more disordered and has many routes.", "lab_check": "This sort missed its lab check, of activation energies in metals. Differences between guests in one metal were off by 0.41 eV, or 148% of their measured size. Differences between metals' self-diffusion were off by 0.50 eV, or 54% of their measured size. Most guests' measurements are of the triple product, which includes segregation, and were compared with the route's top over the guest in the perfect crystal. The median of three of our higher-energy boundaries stood for a polycrystal. Each was taken in its easiest direction, though a real polycrystal needs the harder ones too.", "clean_boundary": {"method": "r²SCAN", "crystal": "fcc", "sigma": 3, "disorientation_deg": 60.0, "energy_J_m2": 0.024, "excess_volume_A": -0.0, "work_of_separation_J_m2": 3.15, "roomiest_hole_radius_A": 1.79, "roomiest_hole_radius_in_the_bulk_A": 1.79, "repeat_in_coincidence_cells": 1, "found_by": "A search of 3,379 trials on interatomic potentials, ranked by the learned PET-MAD, varied the grains' slide, the boundary's number of atoms and its repeat, at the crystal's composition. r²SCAN relaxed the lowest candidates, and this is the lowest of those that ended soundly, or the simplest that ties with it."}, "in_the_perfect_crystal": [{"defect": "Re on a site", "searched": {"PET-MAD": {"starts": 5, "forms": 1}, "r²SCAN": {"forms": 1}}, "forms": [{"form": "A", "Re": {"neighbours_A": {"Cu": [2.56, 2.56, 2.56, 2.56, 2.56, 2.56, 2.56, 2.56, 2.56, 2.56, 2.56, 2.56]}, "next_atom_beyond_those_A": 3.58, "Voronoi_volume_A3": 11.8, "from_the_nearest_Cu_site_A": 0.0, "Bader_charge_e": 0.0, "moment_muB": 0.0}, "over_the_lowest_form_eV": {"r²SCAN": 0.0}}], "lowest_form_over_the_lowest_state_of_Re_here_eV": {"r²SCAN": 0.0, "PBEsol": 0.0, "RPBE": 0.0}}, {"defect": "Re in place of Cu, with one Cu vacancy", "searched": {"PET-MAD": {"starts": 20, "forms": 6, "paths": 9}, "r²SCAN": {"forms": 6, "paths": 1}}, "forms": [{"form": "A", "Re": {"neighbours_A": {"Cu": [2.55, 2.55, 2.55, 2.55, 2.55, 2.55, 2.55, 2.55, 2.56, 2.56, 2.56, 2.56]}, "next_atom_beyond_those_A": 3.58, "Voronoi_volume_A3": 11.8, "from_the_nearest_Cu_site_A": 0.01, "Bader_charge_e": -0.01, "moment_muB": 0.0}, "emptiest_Cu_site_before_it_was_emptied": {"neighbours_A": {"Cu": [2.53, 2.53, 2.53, 2.53, 2.53, 2.53, 2.53, 2.53, 2.53, 2.53, 2.53, 2.53]}, "next_atom_beyond_those_A": 3.58, "Voronoi_volume_A3": 11.4}, "nearest_atom_to_that_site_now_A": 2.49, "Re_to_that_A": 3.57, "over_the_lowest_form_eV": {"r²SCAN": 0.0}}, {"form": "B", "Re": {"neighbours_A": {"Cu": [2.55, 2.55, 2.56, 2.56, 2.56, 2.56, 2.56, 2.56, 2.56, 2.56, 2.56, 2.56]}, "next_atom_beyond_those_A": 3.57, "Voronoi_volume_A3": 11.8, "from_the_nearest_Cu_site_A": 0.01, "Bader_charge_e": -0.0, "moment_muB": 0.0}, "emptiest_Cu_site_before_it_was_emptied": {"neighbours_A": {"Cu": [2.53, 2.53, 2.53, 2.53, 2.53, 2.53, 2.53, 2.53, 2.53, 2.53, 2.53, 2.53]}, "next_atom_beyond_those_A": 3.58, "Voronoi_volume_A3": 11.4}, "nearest_atom_to_that_site_now_A": 2.49, "Re_to_that_A": 5.65, "over_the_lowest_form_eV": {"r²SCAN": 0.07}}, {"form": "C", "Re": {"neighbours_A": {"Cu": [2.52, 2.52, 2.52, 2.52, 2.55, 2.55, 2.58, 2.58, 2.58, 2.58, 2.58]}, "next_atom_beyond_those_A": 3.5, "Voronoi_volume_A3": 12.7, "from_the_nearest_Cu_site_A": 0.07, "Bader_charge_e": 0.03, "moment_muB": 0.0}, "emptiest_Cu_site_before_it_was_emptied": {"neighbours_A": {"Cu": [2.53, 2.53, 2.53, 2.53, 2.53, 2.53, 2.53, 2.53, 2.53, 2.53, 2.53, 2.53]}, "next_atom_beyond_those_A": 3.58, "Voronoi_volume_A3": 11.4}, "nearest_atom_to_that_site_now_A": 2.46, "Re_to_that_A": 2.46, "over_the_lowest_form_eV": {"r²SCAN": 0.14}}], "lowest_form_over_the_lowest_state_of_Re_here_eV": {"r²SCAN": 1.13, "PBEsol": 1.23, "RPBE": 0.97}, "main_hops": [{"hop": 1, "between_forms": ["C", "C"], "atoms_that_move_A": [["Re", 2.4]], "Re_at_the_top": {"neighbours_A": {"Cu": [2.42, 2.42, 2.42, 2.42, 2.71, 2.72, 2.72, 2.72]}, "next_atom_beyond_those_A": 3.28, "Voronoi_volume_A3": 14.8, "Bader_charge_e": 0.11, "moment_muB": 1.22}, "top_over_its_two_ends_eV": {"r²SCAN": [1.23, 1.23]}, "top_over_the_lowest_form_eV": {"r²SCAN": 1.37}}], "lowest_route_in_any_direction": {"hops_in_a_repeat": 5, "repeat_A": 2.53, "highest_hop": 1, "migration_barrier_eV": {"r²SCAN": 1.37, "PBEsol": 1.4, "RPBE": 1.36}}}, {"defect": "Re as an interstitial, or on a site beside an interstitial Cu atom", "not_calculated": "The learned potential put this defect's forms, and any routes that it found, over 1 eV above another's."}], "at_the_boundary": [{"defect": "Re on a site", "searched": {"PET-MAD": {"starts": 15, "forms": 3}, "r²SCAN": {"forms": 3}}, "forms": [{"form": "A", "Re": {"height_A": 4.12, "neighbours_A": {"Cu": [2.55, 2.55, 2.56, 2.56, 2.56, 2.56, 2.56, 2.56, 2.56, 2.56, 2.56, 2.56]}, "next_atom_beyond_those_A": 3.58, "Voronoi_volume_A3": 11.8, "from_the_nearest_Cu_site_A": 0.01, "Bader_charge_e": 0.02, "moment_muB": 0.0}, "over_the_lowest_form_eV": {"r²SCAN": 0.0}}, {"form": "B", "Re": {"height_A": 2.07, "neighbours_A": {"Cu": [2.55, 2.55, 2.55, 2.55, 2.55, 2.56, 2.56, 2.56, 2.56, 2.56, 2.56, 2.56]}, "next_atom_beyond_those_A": 3.58, "Voronoi_volume_A3": 11.8, "from_the_nearest_Cu_site_A": 0.01, "Bader_charge_e": 0.02, "moment_muB": 0.0}, "over_the_lowest_form_eV": {"r²SCAN": 0.03}}, {"form": "C", "Re": {"height_A": 0.0, "neighbours_A": {"Cu": [2.55, 2.55, 2.55, 2.55, 2.56, 2.56, 2.56, 2.56, 2.57, 2.57, 2.57, 2.57]}, "next_atom_beyond_those_A": 3.57, "Voronoi_volume_A3": 11.9, "from_the_nearest_Cu_site_A": 0.02, "Bader_charge_e": 0.02, "moment_muB": 0.0}, "over_the_lowest_form_eV": {"r²SCAN": 0.09}}], "lowest_form_over_the_lowest_state_of_Re_here_eV": {"r²SCAN": 0.0, "PBEsol": 0.0, "RPBE": 0.0}}, {"defect": "Re in place of Cu, with one Cu vacancy", "searched": {"PET-MAD": {"starts": 59, "forms": 27, "paths": 46}, "r²SCAN": {"forms": 16, "paths": 1, "further_tops_looked_at": 1}}, "forms": [{"form": "A", "Re": {"height_A": 4.13, "neighbours_A": {"Cu": [2.55, 2.55, 2.55, 2.55, 2.55, 2.56, 2.56, 2.56, 2.57, 2.57, 2.57, 2.57]}, "next_atom_beyond_those_A": 3.57, "Voronoi_volume_A3": 11.8, "from_the_nearest_Cu_site_A": 0.01, "Bader_charge_e": 0.02, "moment_muB": 0.0}, "emptiest_Cu_site_before_it_was_emptied": {"height_A": 4.13, "neighbours_A": {"Cu": [2.53, 2.53, 2.53, 2.53, 2.53, 2.53, 2.53, 2.53, 2.53, 2.53, 2.53, 2.53]}, "next_atom_beyond_those_A": 3.57, "Voronoi_volume_A3": 11.4}, "nearest_atom_to_that_site_now_A": 2.49, "Re_to_that_A": 4.37, "over_the_lowest_form_eV": {"r²SCAN": 0.0}}, {"form": "B", "Re": {"height_A": 4.1, "neighbours_A": {"Cu": [2.55, 2.55, 2.56, 2.56, 2.56, 2.56, 2.56, 2.56, 2.56, 2.57, 2.57, 2.57]}, "next_atom_beyond_those_A": 3.56, "Voronoi_volume_A3": 11.8, "from_the_nearest_Cu_site_A": 0.03, "Bader_charge_e": 0.02, "moment_muB": 0.0}, "emptiest_Cu_site_before_it_was_emptied": {"height_A": 0.0, "neighbours_A": {"Cu": [2.53, 2.53, 2.53, 2.53, 2.53, 2.53, 2.53, 2.53, 2.53, 2.53, 2.53, 2.53]}, "next_atom_beyond_those_A": 3.58, "Voronoi_volume_A3": 11.4}, "nearest_atom_to_that_site_now_A": 2.47, "Re_to_that_A": 4.35, "over_the_lowest_form_eV": {"r²SCAN": 0.01}}, {"form": "C", "Re": {"height_A": 2.06, "neighbours_A": {"Cu": [2.55, 2.55, 2.55, 2.55, 2.55, 2.55, 2.55, 2.56, 2.56, 2.56, 2.56, 2.56]}, "next_atom_beyond_those_A": 3.57, "Voronoi_volume_A3": 11.8, "from_the_nearest_Cu_site_A": 0.01, "Bader_charge_e": 0.0, "moment_muB": 0.0}, "emptiest_Cu_site_before_it_was_emptied": {"height_A": 0.0, "neighbours_A": {"Cu": [2.53, 2.53, 2.53, 2.53, 2.53, 2.53, 2.53, 2.53, 2.53, 2.53, 2.53, 2.53]}, "next_atom_beyond_those_A": 3.58, "Voronoi_volume_A3": 11.4}, "nearest_atom_to_that_site_now_A": 2.48, "Re_to_that_A": 3.58, "over_the_lowest_form_eV": {"r²SCAN": 0.06}}, {"form": "D", "Re": {"height_A": 2.0, "neighbours_A": {"Cu": [2.52, 2.52, 2.52, 2.52, 2.55, 2.55, 2.58, 2.58, 2.58, 2.58, 2.58]}, "next_atom_beyond_those_A": 3.49, "Voronoi_volume_A3": 12.7, "from_the_nearest_Cu_site_A": 0.08, "Bader_charge_e": 0.04, "moment_muB": 0.0}, "emptiest_Cu_site_before_it_was_emptied": {"height_A": 0.0, "neighbours_A": {"Cu": [2.53, 2.53, 2.53, 2.53, 2.53, 2.53, 2.53, 2.53, 2.53, 2.53, 2.53, 2.53]}, "next_atom_beyond_those_A": 3.58, "Voronoi_volume_A3": 11.4}, "nearest_atom_to_that_site_now_A": 2.45, "Re_to_that_A": 2.45, "over_the_lowest_form_eV": {"r²SCAN": 0.17}}, {"form": "E", "Re": {"height_A": 0.06, "neighbours_A": {"Cu": [2.52, 2.52, 2.53, 2.53, 2.55, 2.55, 2.58, 2.58, 2.58, 2.58, 2.59]}, "next_atom_beyond_those_A": 3.48, "Voronoi_volume_A3": 12.8, "from_the_nearest_Cu_site_A": 0.07, "Bader_charge_e": 0.04, "moment_muB": 0.0}, "emptiest_Cu_site_before_it_was_emptied": {"height_A": 2.07, "neighbours_A": {"Cu": [2.53, 2.53, 2.53, 2.53, 2.53, 2.53, 2.53, 2.53, 2.53, 2.53, 2.53, 2.53]}, "next_atom_beyond_those_A": 3.57, "Voronoi_volume_A3": 11.4}, "nearest_atom_to_that_site_now_A": 2.46, "Re_to_that_A": 2.46, "over_the_lowest_form_eV": {"r²SCAN": 0.21}}], "lowest_form_over_the_lowest_state_of_Re_here_eV": {"r²SCAN": 1.14, "PBEsol": 1.23, "RPBE": 0.99}, "main_hops": [{"hop": 1, "between_forms": ["E", "D"], "atoms_that_move_A": [["Re", 2.38]], "Re_at_the_top": {"height_A": 1.01, "neighbours_A": {"Cu": [2.42, 2.42, 2.43, 2.43, 2.71, 2.72, 2.72, 2.72]}, "next_atom_beyond_those_A": 3.09, "Voronoi_volume_A3": 14.8, "Bader_charge_e": 0.11, "moment_muB": 1.16}, "top_over_its_two_ends_eV": {"r²SCAN": [1.14, 1.17]}, "top_over_the_lowest_form_eV": {"r²SCAN": 1.35}}], "lowest_route_along_[1-10]": {"hops_in_a_repeat": 6, "repeat_A": {"[1-10]": 1.26, "[11-2]": 2.19}, "highest_hop": 1, "migration_barrier_eV": {"r²SCAN": 1.35, "PBEsol": 1.35, "RPBE": 1.31}}, "lowest_route_along_[11-2]": {"hops_in_a_repeat": 6, "repeat_A": {"[1-10]": 1.26, "[11-2]": 2.19}, "highest_hop": 1, "migration_barrier_eV": {"r²SCAN": 1.35, "PBEsol": 1.35, "RPBE": 1.31}}}, {"defect": "Re as an interstitial, or on a site beside an interstitial Cu atom", "not_calculated": "The learned potential put this defect's forms, and any routes that it found, over 1 eV above another's."}], "result": {"in the perfect crystal": {"carried_in_r²SCAN_by": "Re in place of Cu, with one Cu vacancy", "activation_energy_eV": {"r²SCAN": 2.51, "PBEsol": 2.63, "RPBE": 2.33}}, "along [1-10]": {"carried_in_r²SCAN_by": "Re in place of Cu, with one Cu vacancy", "activation_energy_eV": {"r²SCAN": 2.49, "PBEsol": 2.58, "RPBE": 2.3}}, "along [11-2]": {"carried_in_r²SCAN_by": "Re in place of Cu, with one Cu vacancy", "activation_energy_eV": {"r²SCAN": 2.49, "PBEsol": 2.58, "RPBE": 2.3}}, "segregation_energy_eV_negative_if_bound": {"r²SCAN": -0.04, "PBEsol": -0.03, "RPBE": -0.04}, "easiest_top_over_the_lowest_state_in_the_perfect_crystal_eV": {"r²SCAN": 2.45, "PBEsol": 2.55, "RPBE": 2.27}, "easiest_direction_less_the_perfect_crystal_eV": {"r²SCAN": -0.02, "PBEsol": -0.05, "RPBE": -0.03}, "agreement": "In r²SCAN, PBEsol and RPBE the difference is within 0.05 eV of zero.", "with_the_segregation_energy_counted": {"about": "That difference plus the segregation energy is the change in the activation energy of the flux of Re, while it's dilute and in equilibrium with the perfect crystal. A strongly bound one soon fills its sites, and then gains less.", "easiest_direction_less_the_perfect_crystal_eV": {"r²SCAN": -0.06, "PBEsol": -0.08, "RPBE": -0.06}, "agreement": "The methods agree on the sign. In r²SCAN, PBEsol and RPBE that flux has a lower activation energy along the boundary. They span 0.02 eV, or 25% of the largest."}, "log10_rates": {"about": "The common logarithm of (kT/h) exp(−E/kT), per second, with that activation energy as E. The prefactor is assumed, and entropies and correlation are left out, so it may be off by a few powers of ten.", "at_100_C": {"easiest direction": {"r²SCAN": -20.7, "PBEsol": -22.0, "RPBE": -18.2, "spread": 3.8}, "perfect crystal": {"r²SCAN": -21.0, "PBEsol": -22.6, "RPBE": -18.6, "spread": 4.0}}, "at_400_C": {"easiest direction": {"r²SCAN": -5.5, "PBEsol": -6.2, "RPBE": -4.1, "spread": 2.1}, "perfect crystal": {"r²SCAN": -5.6, "PBEsol": -6.5, "RPBE": -4.3, "spread": 2.2}}}}, "structures": {"of": "Re in place of Cu, with one Cu vacancy, at the boundary, relaxed in r²SCAN", "cell_A": [[7.5851, -4.3793, 0.0], [7.5851, 4.3793, 0.0], [0.0, 0.0, 24.7719]], "boundary_at_z_A": 12.39, "symbols": "Cu Cu Cu Cu Cu Cu Cu Cu Cu Cu Cu Cu Cu Cu Cu Cu Cu Cu Cu Cu Cu Cu Cu Cu Cu Cu Cu Cu Cu Cu Cu Cu Cu Cu Cu Cu Cu Cu Cu Cu Cu Cu Cu Cu Cu Cu Cu Cu Cu Cu Cu Cu Cu Cu Cu Cu Cu Cu Cu Cu Cu Cu Cu Cu Cu Cu Cu Cu Cu Cu Cu Cu Cu Cu Cu Cu Cu Cu Cu Cu Cu Cu Cu Cu Cu Cu Cu Cu Cu Cu Cu Cu Cu Cu Cu Cu Cu Cu Cu Cu Cu Cu Cu Cu Cu Cu Cu Cu Cu Cu Cu Cu Cu Cu Cu Cu Cu Cu Cu Cu Cu Cu Cu Cu Cu Cu Cu Cu Cu Cu Cu Cu Cu Cu Cu Cu Cu Cu Cu Cu Cu Cu Re", "lowest_form_A": [[1.26, 0.0, 0.0], [3.79, -0.0, 0.0], [5.06, 2.19, 0.0], [5.06, -2.19, 0.0], [6.32, -0.0, 0.0], [7.58, 2.19, 0.0], [7.58, -2.19, 0.0], [8.85, 0.0, 0.0], [10.11, 2.19, 0.0], [10.11, -2.19, 0.0], [11.38, -0.0, 0.0], [13.91, -0.0, 0.0], [1.26, 1.46, 2.06], [2.52, 0.73, 4.12], [1.25, -0.02, 6.17], [2.54, 0.72, 10.34], [1.26, 0.01, 12.39], [2.52, 0.73, 14.45], [1.26, 1.46, 16.51], [1.26, 0.0, 18.58], [2.52, 0.73, 20.64], [1.26, 1.46, 22.71], [3.79, 1.46, 2.07], [5.05, 0.74, 4.13], [3.79, 0.01, 6.2], [3.82, 1.48, 8.26], [5.06, 0.73, 10.31], [3.79, -0.0, 12.39], [5.06, 0.73, 14.45], [3.79, 1.46, 16.51], [3.79, 0.0, 18.58], [5.05, 0.73, 20.64], [3.79, 1.46, 22.7], [5.06, 3.65, 2.07], [6.32, 2.92, 4.14], [5.06, 2.22, 6.22], [6.29, 2.92, 10.3], [5.04, 2.19, 12.37], [6.31, 2.92, 14.45], [5.05, 3.65, 16.51], [5.05, 2.19, 18.58], [6.32, 2.92, 20.64], [5.05, 3.65, 22.7], [5.05, -0.72, 2.06], [6.31, -1.45, 4.12], [5.04, -2.19, 6.2], [5.05, -0.73, 8.26], [6.31, -1.46, 10.32], [5.05, -2.19, 12.38], [6.31, -1.46, 14.45], [5.05, -0.73, 16.51], [5.05, -2.19, 18.58], [6.32, -1.46, 20.64], [5.05, -0.73, 22.7], [6.32, 1.46, 2.07], [7.59, 0.73, 4.13], [6.31, 0.02, 6.19], [6.3, 1.48, 8.26], [7.57, 0.75, 10.32], [6.31, 0.0, 12.38], [7.58, 0.74, 14.46], [6.32, 1.46, 16.52], [6.32, 0.0, 18.58], [7.58, 0.73, 20.64], [6.32, 1.46, 22.7], [7.58, 3.65, 2.07], [8.85, 2.91, 4.12], [7.58, 2.18, 6.2], [7.54, 3.63, 8.26], [8.84, 2.93, 10.32], [7.57, 2.2, 12.38], [8.84, 2.92, 14.45], [7.58, 3.65, 16.51], [7.58, 2.19, 18.58], [8.85, 2.92, 20.64], [7.58, 3.65, 22.7], [7.58, -0.73, 2.07], [8.85, -1.46, 4.12], [7.56, -2.18, 6.17], [7.57, -0.7, 8.26], [8.85, -1.44, 10.34], [7.58, -2.18, 12.39], [8.84, -1.45, 14.45], [7.58, -0.73, 16.51], [7.58, -2.19, 18.58], [8.85, -1.46, 20.64], [7.58, -0.73, 22.7], [8.85, 1.46, 2.06], [10.11, 0.72, 4.13], [8.85, -0.0, 6.19], [8.84, 1.46, 8.26], [10.11, 0.74, 10.31], [8.84, 0.02, 12.39], [10.11, 0.74, 14.45], [8.85, 1.46, 16.51], [8.85, 0.0, 18.58], [10.11, 0.73, 20.64], [8.85, 1.46, 22.7], [10.11, 3.65, 2.06], [11.37, 2.93, 4.13], [10.12, 2.18, 6.19], [10.12, 3.63, 8.25], [11.38, 2.91, 10.32], [10.1, 2.2, 12.38], [11.38, 2.92, 14.46], [10.11, 3.65, 16.51], [10.11, 2.19, 18.58], [11.37, 2.92, 20.64], [10.11, 3.65, 22.7], [10.12, -0.73, 2.07], [11.38, -1.45, 4.13], [10.13, -2.18, 6.18], [10.14, -0.7, 8.26], [11.39, -1.45, 10.3], [10.1, -2.18, 12.39], [11.38, -1.46, 14.45], [10.11, -0.73, 16.51], [10.11, -2.19, 18.58], [11.37, -1.46, 20.64], [10.11, -0.73, 22.7], [11.38, 1.46, 2.07], [12.64, 0.73, 4.14], [11.39, 0.0, 6.22], [11.38, 1.44, 8.26], [12.63, 0.71, 10.3], [11.37, 0.0, 12.37], [12.63, 0.73, 14.45], [11.37, 1.46, 16.52], [11.37, 0.0, 18.58], [12.64, 0.73, 20.64], [11.38, 1.46, 22.7], [13.9, 1.46, 2.07], [15.17, 0.73, 4.12], [13.89, -0.0, 6.22], [13.86, 1.44, 8.26], [15.15, 0.72, 10.33], [13.89, 0.0, 12.38], [15.16, 0.73, 14.45], [13.9, 1.46, 16.51], [13.9, 0.0, 18.58], [15.17, 0.73, 20.64], [13.9, 1.46, 22.7], [1.26, 1.46, 8.26]], "top_of_the_easiest_route_A": [[1.26, 0.0, 0.0], [3.79, 0.0, 0.0], [5.06, 2.19, 0.0], [5.06, -2.19, 0.0], [6.32, 0.0, 0.0], [7.58, 2.19, 0.0], [7.58, -2.19, 0.0], [8.85, 0.0, 0.0], [10.11, 2.19, 0.0], [10.11, -2.19, 0.0], [11.38, 0.0, 0.0], [13.91, 0.0, 0.0], [1.25, 1.45, 2.07], [2.49, 0.71, 4.14], [1.21, -0.02, 6.2], [1.21, 1.41, 8.3], [2.57, 0.76, 14.36], [1.32, 1.49, 16.49], [1.31, 0.03, 18.57], [2.55, 0.75, 20.64], [1.28, 1.47, 22.7], [3.78, 1.45, 2.07], [5.02, 0.71, 4.14], [3.73, -0.02, 6.22], [3.71, 1.42, 8.32], [4.97, 0.72, 10.36], [4.01, 0.02, 12.5], [5.14, 0.78, 14.51], [3.83, 1.49, 16.52], [3.83, 0.02, 18.58], [5.08, 0.75, 20.64], [3.8, 1.47, 22.7], [5.04, 3.64, 2.07], [6.28, 2.9, 4.13], [5.0, 2.16, 6.22], [4.97, 3.62, 8.27], [6.24, 2.89, 10.31], [5.13, 2.24, 12.43], [6.4, 2.97, 14.46], [5.12, 3.69, 16.54], [5.09, 2.22, 18.59], [6.35, 2.94, 20.64], [5.07, 3.66, 22.7], [5.04, -0.74, 2.07], [6.29, -1.48, 4.13], [4.99, -2.2, 6.17], [4.99, -0.75, 8.27], [6.27, -1.47, 10.31], [5.13, -2.16, 12.38], [6.38, -1.42, 14.44], [5.11, -0.7, 16.53], [5.1, -2.17, 18.58], [6.35, -1.44, 20.64], [5.07, -0.72, 22.7], [6.3, 1.45, 2.07], [7.55, 0.71, 4.12], [6.27, -0.03, 6.2], [6.25, 1.42, 8.27], [7.53, 0.66, 10.3], [6.43, 0.03, 12.4], [7.64, 0.8, 14.45], [6.38, 1.5, 16.53], [6.36, 0.03, 18.58], [7.61, 0.75, 20.64], [6.33, 1.47, 22.7], [7.56, 3.64, 2.07], [8.81, 2.9, 4.13], [7.52, 2.16, 6.18], [7.49, 3.61, 8.21], [8.72, 2.78, 10.2], [7.65, 2.28, 12.36], [8.91, 2.98, 14.41], [7.65, 3.69, 16.5], [7.63, 2.23, 18.58], [8.88, 2.94, 20.64], [7.6, 3.66, 22.7], [7.57, -0.74, 2.07], [8.82, -1.48, 4.13], [7.54, -2.22, 6.19], [7.54, -0.78, 8.26], [8.86, -1.56, 10.34], [7.69, -2.22, 12.37], [8.89, -1.4, 14.47], [7.63, -0.69, 16.51], [7.63, -2.16, 18.57], [8.87, -1.44, 20.64], [7.6, -0.72, 22.7], [8.83, 1.45, 2.07], [10.08, 0.72, 4.13], [8.8, -0.04, 6.17], [8.78, 1.39, 8.2], [10.06, 0.71, 10.31], [8.9, 0.08, 12.38], [10.17, 0.78, 14.44], [8.9, 1.51, 16.5], [8.88, 0.04, 18.58], [10.14, 0.75, 20.64], [8.86, 1.47, 22.7], [10.09, 3.64, 2.07], [11.34, 2.91, 4.13], [10.06, 2.18, 6.19], [10.03, 3.65, 8.3], [11.28, 3.0, 10.34], [10.13, 2.32, 12.37], [11.44, 2.94, 14.47], [10.16, 3.69, 16.49], [10.15, 2.22, 18.57], [11.41, 2.94, 20.64], [10.13, 3.66, 22.7], [10.1, -0.74, 2.07], [11.34, -1.48, 4.15], [10.06, -2.22, 6.22], [10.05, -0.76, 8.27], [11.32, -1.51, 10.36], [10.23, -1.98, 12.5], [11.46, -1.4, 14.51], [10.16, -0.68, 16.53], [10.15, -2.16, 18.58], [11.4, -1.44, 20.64], [10.12, -0.72, 22.7], [11.36, 1.45, 2.07], [12.6, 0.72, 4.12], [11.32, -0.01, 6.2], [11.3, 1.46, 8.26], [12.54, 0.74, 10.29], [11.45, 0.11, 12.4], [12.72, 0.77, 14.45], [11.43, 1.49, 16.51], [11.42, 0.03, 18.58], [12.67, 0.75, 20.64], [11.39, 1.47, 22.7], [13.89, 1.45, 2.07], [15.13, 0.71, 4.13], [13.84, -0.03, 6.18], [13.8, 1.45, 8.2], [14.98, 0.71, 10.2], [14.0, 0.04, 12.35], [15.25, 0.76, 14.41], [13.97, 1.49, 16.5], [13.95, 0.03, 18.58], [15.2, 0.75, 20.64], [13.92, 1.47, 22.7], [1.9, 0.38, 11.38]]}, "run_times": ["search for forms and paths on the learned potential PET-MAD, 13 runs (107 to 144 atoms): 1 to 2,658 s each on 8 vCPUs (AMD EPYC, AMD EPYC 9755, Intel Xeon).", "search for forms and paths on the learned potential PET-MAD, 2 runs (143 to 145 atoms): 427 to 10,885 s each on 16 vCPUs (AMD EPYC 9755).", "force constants on the learned potential PET-MAD, from which DFT's optimiser starts, 10 runs (143 to 144 atoms): 52 to 201 s each on 8 vCPUs (AMD EPYC 9755).", "r²SCAN relaxations of forms, paths and saddles in the DFT code, 10 runs (143 to 144 atoms): 21 to 63 s each on one H100.", "r²SCAN single point, with a search for lower electronic states, in the DFT code, 14 runs (107 to 144 atoms): 30 to 76 s each on one H100.", "PBEsol stresses of the perfect crystal, for its lattice, in the DFT code (1 atoms): 4 s on 16 vCPUs (AMD EPYC).", "PBEsol single point, with a search for lower electronic states, in the DFT code, 8 runs (107 to 144 atoms): 21 to 31 s each on one H100.", "RPBE stresses of the perfect crystal, for its lattice, in the DFT code (1 atoms): 5 s on 16 vCPUs (AMD EPYC).", "RPBE single point, with a search for lower electronic states, in the DFT code, 8 runs (107 to 144 atoms): 23 to 53 s each on one H100.", "r²SCAN single point, with a search for lower electronic states, in the DFT code, 2 runs (108 to 144 atoms): 371 to 880 s each on 16 vCPUs (AMD EPYC).", "PBEsol single point, with a search for lower electronic states, in the DFT code (144 atoms): 567 s on 16 vCPUs (AMD EPYC).", "RPBE single point, with a search for lower electronic states, in the DFT code (144 atoms): 441 s on 16 vCPUs (AMD EPYC).", "r²SCAN relaxations of forms, paths and saddles in the DFT code, 7 runs (107 to 108 atoms): 608 to 1,395 s each on 8 vCPUs (AMD EPYC 9755).", "PBEsol single point, with a search for lower electronic states, in the DFT code (108 atoms): 311 s on 8 vCPUs (AMD EPYC).", "RPBE single point, with a search for lower electronic states, in the DFT code (108 atoms): 339 s on 8 vCPUs (AMD EPYC)."]}